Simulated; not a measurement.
{"formula": "SrPdZn", "space_group": "P-6m2", "property": "relaxed structure and formation energy", "method": {"name": "r²SCAN", "program": "dft", "known_error": "On alloys and other crystals with few anions or none in our tests, it missed measured formation enthalpies by 0.05 eV per atom and volumes by 1.5% on average. Its competing phases and elements may have used any of our builds. Put on one zero, their energies agreed within 0.13 meV per atom in nine of ten, but about one magnetic run in fifty ended in another state."}, "notes": ["A learned potential took the relaxation's first steps, and DFT finished it. No distortion of lower symmetry was looked for, except any that an order of spins or orbitals brings, so the crystal may be unstable against one.", "The hull is built from a list of measured and predicted phases of these elements, in the same method. Most of those were relaxed by a learned potential and then loosely by DFT, which in a few left the potential's cell as it was.", "In our tests the cohesive energies of 22 transition metals missed by 0.4 eV per atom on average, and a compound carries its elements' errors in proportion.", "The states at the Fermi level are averaged over about 0.1 eV.", "The formation energy is relative to fcc Sr (ferromagnetic in r²SCAN, unlike the real metal; the moments lower that metal by about 8 meV per Sr atom), fcc Pd (ferromagnetic in r²SCAN, unlike the real metal; the moments lower that metal by about 10 meV per Pd atom) and hcp Zn."], "values": {"formation_energy_eV_per_atom": -0.566, "energy_above_hull_meV_per_atom": 7, "cohesive_energy_eV_per_atom": 3.02, "band_gap_eV": 0.0, "states_at_fermi_level_per_eV_per_atom": 0.39, "unenhanced_sommerfeld_coefficient_mJ_per_K2_per_mol_of_atoms": 0.91, "density_g_per_cm3": 5.98, "volume_Å3_per_atom": 24.01, "magnetic_order": "none", "dimensions_of_bonding": 3, "is_polar": false, "nearest_neighbours_Å": {"Pd–Zn": 2.53, "Sr–Pd": 3.33}, "neighbours": {"Sr": "6 Pd at 3.33 Å and 6 Zn at 3.33 Å", "Pd": "3 Zn at 2.53 Å and 6 Sr at 3.33 Å", "Zn": "3 Pd at 2.53 Å and 6 Sr at 3.33 Å"}, "lowest_mixture_of_other_formulas": [{"formula": "Sr2Pd2Zn3", "space_group": "C2/m", "share_of_atoms": 0.583, "formation_energy_eV_per_atom": -0.523, "structure_is_from": "Alexandria"}, {"formula": "Sr2Pd2Zn", "space_group": "Immm", "share_of_atoms": 0.417, "formation_energy_eV_per_atom": -0.606, "structure_is_from": "OQMD"}], "energy_above_that_mixture_meV_per_atom": -9}, "structure": {"cell": {"a": 4.378, "c": 4.338}, "sites": [["Sr", "1a", 0, 0, 0], ["Pd", "1d", "1/3", "2/3", 0.5], ["Zn", "1f", "2/3", "1/3", 0.5]], "relaxed_in": "r²SCAN", "before_relaxation": {"source": "a calculated one from the Alexandria database", "space_group": "P-6m2", "cell": {"a": 4.437, "c": 4.32}, "sites": [["Sr", "1a", 0, 0, 0], ["Pd", "1d", "1/3", "2/3", 0.5], ["Zn", "1f", "2/3", "1/3", 0.5]]}}, "notes_on_the_results": {"notes": ["The crystal lies 7 meV per atom above another structure of this formula, one from Alexandria in space group P6_3/mmc. That structure has a formation energy of −0.573 eV per atom and 24.1 Å³ per atom, and is listed with 6 atoms in its primitive cell. On its own mesh of k-points, that structure's gap is zero in r²SCAN.", "No lower state came from starting with parallel spins."]}, "run_times": {"relaxation_and_ground_state": ["The learned potential PET-MAD, first guess at the structure, which DFT may not use (3 atoms): 12 s on 4 vCPUs (AMD EPYC).", "r²SCAN single point, 4 runs (3 atoms): from 5 s (8×8×8 k-mesh, light settings) to 7 s (8×8×8 k-mesh, spin-polarised, light settings) on 4 vCPUs (AMD EPYC), summing to 25 s.", "r²SCAN relaxation (3 atoms, 9×9×9 k-mesh, 5 steps): 10 s on 4 vCPUs (AMD EPYC).", "r²SCAN relaxation (3 atoms, 3,600 k-points, 5 steps): 15 s on 16 vCPUs (AMD EPYC).", "r²SCAN single point with band energies (3 atoms, 9×9×9 k-mesh, bands at 236 k-points): 9 s on 4 vCPUs (AMD EPYC).", "Together these used 7.7 vCPU-minutes."]}}